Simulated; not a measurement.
{"formula": "V8GaC4", "space_group": "C2/m", "property": "Bader charges", "method": {"name": "r²SCAN, with Bader's analysis of the density", "program": "our DFT code", "known_error": "In our tests on over 100 crystals, our DFT code's and VASP's mean charges of an element differed by 0.01 e in the median, and by about 0.3 e at most, in perchlorates, where our DFT code's match a calculation with all the electrons."}, "notes": ["Sites are numbered by element in the order of the structure's list, and are given only where an element's atoms differ by 0.05 e or more.", "A Bader charge is not an oxidation state: in a salt it's usually smaller, and in an alloy it also counts how the atoms share the space.", "Our own script averages the atoms' charges, and gives any maximum of the density on a bond between two like atoms of a non-metal or metalloid to those atoms.", "Electrons between the atoms, as in an electride, count as an atom's unless the density has a maximum there."], "structure": {"cell": {"a": 13.731, "b": 2.862, "c": 9.438, "beta": 128.69}, "sites": [["V", "4i", 0.0398, 0, 0.7494], ["V", "4i", 0.2953, 0, 0.9233], ["V", "4i", 0.3312, 0, 0.6634], ["V", "4i", 0.381, 0, 0.4177], ["Ga", "2a", 0, 0, 0], ["C", "4i", 0.1453, 0, 0.461], ["C", "4i", 0.3331, 0, 0.1667]], "relaxed_in": "r²SCAN", "starting_structure": "a calculated one from the Alexandria database"}, "values": {"mean_charges_e": {"V": 1.04, "Ga": -0.83, "C": -1.88}, "charges_of_unlike_sites_e": {"V1": 1.05, "V2": 1.1, "V3": 1.06, "V4": 0.98}, "mean_basin_volumes_Å3": {"V": 10.3, "Ga": 19.2, "C": 10.7}}, "ground_state": {"method": "r²SCAN", "program": "our DFT code", "energy_above_hull_meV_per_atom": 41, "magnetic_order": "none"}, "run_times": {"this_property": ["Our DFT code, r²SCAN single point with Bader charges (13 atoms, 648 k-points): 17 s on 16 vCPUs (AMD EPYC)."]}}